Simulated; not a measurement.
{"formula": "CaSnO3", "space_group": "R-3", "property": "large polarons", "method": {"name": "r²SCAN, by Fröhlich's model and Feynman's solution of it, from the band masses, the Born charges and the vibrations at Γ", "program": "dft", "known_error": "In our tests on six simple semiconductors and halides, the electrons' coupling lay within 20% of the value that follows from measurements in five (listed by Devreese, arXiv:cond-mat/0004497) and was half of it in CuCl (whose measured phonon we took from memory), and holes, edges of d or f bands and compounds of Pb, Bi or Po weren't tested."}, "notes": ["Spin–orbit coupling is left out. Where an edge is made of the levels of Sn, other than s levels, it can change that carrier's mass severalfold, and the other values change with the mass.", "Masses are in electron masses, at the polar phonons' energy from each band edge, and α is the Fröhlich coupling. The model leaves out short-range forces, which can trap a carrier whatever its α.", "Here k is in the reciprocal vectors of the cell that is given.", "The remaining notes are on the crystal's structure and ground state.", "A real form can lie above another if it is made at high pressure or temperature. DFT can also misrank two forms, as r²SCAN puts rutile above anatase, and hcp Co above bcc.", "The gap in r²SCAN is typically 20 to 30% too narrow, by our tests."], "structure": {"cell": {"a": 5.502, "c": 15.302}, "sites": [["Ca", "6c", 0, 0, 0.1376], ["Sn", "6c", 0, 0, 0.3456], ["O", "18f", 0.0196, 0.3885, 0.924]], "relaxed_in": "r²SCAN", "starting_structure": "a measured one from the Crystallography Open Database"}, "values": {"electron_frohlich_coupling": 1.59, "electron_polaron_binding_meV": 115, "electron_polaron_mass_m_e": 0.54, "hole_frohlich_coupling": 4.91, "hole_polaron_binding_meV": 373, "hole_polaron_mass_m_e": null, "mean_longitudinal_polar_phonon_meV": 70}, "ground_state": {"method": "r²SCAN", "program": "dft", "energy_above_hull_meV_per_atom": 13, "magnetic_order": "none"}, "notes_on_the_results": {"notes": ["ε∞ is 3.58 and ε₀ is 10.1, and 1/ε∞ − 1/ε₀, as a mean over directions, is 0.181. The longitudinal polar modes that screen most lie between 43 and 81 meV.", "Electrons, at Γ: the conductivity mass is 0.40, and α uses ⟨√m⟩² = 0.39. Summed over the polar modes, α is 1.59, and with a mean phonon of 70 meV the length √(ħ/2mω) is 11.7 Å. The polaron is bound by 115 meV, and its mass is 0.54.", "Holes, at a point near k = (0.1, 0.27, 0.59): the conductivity mass is 3.6, and α uses ⟨√m⟩² = 3.8. Summed over the polar modes, α is 4.91, and with a mean phonon of 70 meV the length √(ħ/2mω) is 3.8 Å. The polaron is bound by 373 meV, and its mass is 22. With the band's anisotropy, the coupling adds to the polaron's mass, to first order, as α = 6.96 would in a round band. By direction and band, the masses run from about 1.1 to 13 or more, so one mass stands for them only roughly. The polaron's mass counts as no value, since at so strong a coupling it rises steeply with any error in α, and the carrier may trap itself. Many carriers would lie further from the edge than the band was followed, so the conductivity mass and the polaron's mass are rough.", "Each band within 0.12 eV of an edge is calculated out to 0.4 Å⁻¹ from it, and interpolated smoothly between the calculated directions. The conductivity mass is from the carriers' mean squared speed in those bands, by Boltzmann's weights. Their kT is set to two fifths of the phonons' energy, so that a parabolic band's current would be carried at that energy.", "For the coupling and the range of masses, a band is taken as a parabola in each direction, which understates α and the polaron's mass where it flattens further out. Where it doesn't reach the phonons' energy, the parabola is fitted where it comes nearest to that, and is rough. In the coupling, a split-off band counts by its Boltzmann factor at 300 K, or is left out if it's over 0.04 eV away and flat in some direction. A polaron's mass is the conductivity mass times the factor that Feynman's whole solution gives for the ellipsoid that best fits its band.", "The remaining notes are on the crystal's structure and ground state.", "The crystal lies 13 meV per atom above another structure of this formula, a measured one (COD 9015404) in space group Pnma."]}, "run_times": {"this_property": ["r²SCAN DFPT Γ-point phonons, permittivity and Born charges with their ground state (10 atoms, 4×4×4 k-mesh, 4×4×4 k-mesh for the field's response in a reduced basis): 3.0 min on 16 vCPUs (AMD EPYC).", "r²SCAN single point with band energies, 2 runs (10 atoms, 4×4×4 k-mesh): 2 s (bands at 1 k-point) and 5 s (bands at 77 k-points) on 4 vCPUs (AMD EPYC).", "r²SCAN single point with band energies (10 atoms, 4×4×4 k-mesh, bands at 393 k-points): 7 s on 16 vCPUs (Intel Xeon).", "Together these used 50 vCPU-minutes."]}}